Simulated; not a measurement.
{"formula": "Sc2ZrNbN4", "space_group": "P2/m", "property": "plasma frequency and Fermi velocity", "method": {"name": "r²SCAN", "program": "The DFT code and BoltzTraP2 26.3.1", "known_error": "In our tests on 28 metals, its plasma frequencies missed the measured ones by 13% in the median and were mostly too high, most of all in the magnets Fe and FeSn, at 1.7 and 2.6 times the measured."}, "notes": ["BoltzTraP2 interpolated the bands from 12630 irreducible k-points. The sums over the Fermi surface are at 300 K, without spin–orbit coupling. The plasma frequency is Drude's, unscreened. All electrons are taken to have one mean free path λ, which isn't calculated. Correlations that make electrons heavier are left out."], "values": {"plasma_frequency_eV": 5.75, "rms_fermi_velocity_1e5_m_per_s": 6.74, "resistivity_times_mean_free_path_1e-16_ohm_m2": 10.5, "lowest_plasma_frequency_eV": 4.86, "highest_plasma_frequency_eV": 6.34, "resistivity_times_mean_free_path_along_best_axis_1e-16_ohm_m2": 9.06, "resistivity_times_mean_free_path_along_worst_axis_1e-16_ohm_m2": 14.1}, "structure": {"cell": {"a": 5.476, "b": 3.162, "c": 5.529, "beta": 109.3}, "sites": [["Sc", "1a", 0, 0, 0], ["Sc", "1e", 0.5, 0.5, 0], ["Zr", "1f", 0, 0.5, 0.5], ["Nb", "1g", 0.5, 0, 0.5], ["N", "2m", 0.2522, 0, 0.7505], ["N", "2n", 0.2529, 0.5, 0.2504]], "relaxed_in": "r²SCAN", "starting_structure": "a calculated one from the Alexandria database"}, "ground_state": {"method": "r²SCAN", "program": "dft", "energy_above_hull_meV_per_atom": 85, "magnetic_order": "none"}, "notes_on_the_results": {"notes": ["The plasma frequency is 6.34 eV along b, 5.93 at 10° from a and 4.86 at 10° from the normal to the ab plane, with a root mean square of 5.75. On their own k-mesh, these sums have 0.31 states per eV and atom at the Fermi level.", "The resistivity times λ is 9.06 × 10⁻¹⁶ Ω m² along b, 9.68 at 11° from a and 14.1 at 11° from the normal to the ab plane, with a harmonic mean of 10.5."]}, "run_times": {"this_property": ["r²SCAN single point with band energies, 15 runs (8 atoms, 480 k-points): from 4 s (bands at 320 k-points) to 35 s (bands at 2,315 k-points) on 16 vCPUs, summing to 4.4 min.", "BoltzTraP2, band interpolation and Boltzmann transport, 3 runs (8 atoms, 4 bands): from 7 s (241 irreducible k-points) to 18 s (1,664 irreducible k-points) on 4 vCPUs (AMD EPYC), summing to 34 s.", "BoltzTraP2, band interpolation and Boltzmann transport, 2 runs (8 atoms, 4 bands): 51 s (4,631 irreducible k-points) and 7.5 min (12,630 irreducible k-points) on 32 vCPUs (Intel Xeon).", "Together these used 5.6 vCPU-hours."]}}